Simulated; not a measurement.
{"formula": "PdPt2Sn4", "space_group": "R-3m", "property": "relaxed structure and formation energy", "method": {"name": "r²SCAN", "program": "our DFT code", "known_error": "On alloys and other crystals with few anions or none in our tests, it missed measured formation enthalpies by 0.05 eV per atom and volumes by 1.5% on average. Its competing phases and elements may have used any of our builds. Put on one zero, their energies agreed within 0.13 meV per atom in nine of ten, but about one magnetic run in fifty ended in another state."}, "notes": ["A learned potential took the relaxation's first steps, and DFT finished it. No distortion of lower symmetry was looked for, except any that an order of spins or orbitals brings, so the crystal may be unstable against one.", "The values with spin–orbit coupling rest on a further run, with no atom moved. All the others leave it out. In our tests on six compounds, our DFT code and VASP differed by 0.01 eV per atom on average in the coupling's effect on the formation energy.", "The hull is built from a list of measured and predicted phases of these elements, in the same method. Most of those were relaxed by a learned potential and then loosely by DFT, which in a few left the potential's cell as it was.", "In our tests the cohesive energies of 22 transition metals missed by 0.4 eV per atom on average, and a compound carries its elements' errors in proportion.", "The states at the Fermi level are averaged over about 0.1 eV.", "A label such as Sn1 counts that element's sites, in the structure's order.", "The formation energy is relative to fcc Pd (ferromagnetic in r²SCAN, unlike the real metal; the moments lower that metal by about 10 meV per Pd atom), fcc Pt and grey Sn.", "Our list of phases has no other structure of this formula, so none was compared.", "r²SCAN puts grey tin, the reference for Sn, about 0.1 eV per atom too far below white tin, the metal (against the real difference in Mehl et al., arXiv:2010.07168). So a metal's formation energy can be about 0.1 eV too high for each Sn atom, as our fit to measured intermetallics also finds, with a wide scatter. That changes its energy above the hull only where elemental Sn is a competing phase."], "structure": {"cell": {"a": 4.296, "c": 27.89}, "sites": [["Pd", "3a", 0, 0, 0], ["Pt", "6c", 0, 0, 0.0984], ["Sn", "6c", 0, 0, 0.2001], ["Sn", "6c", 0, 0, 0.3808]], "relaxed_in": "r²SCAN", "before_relaxation": {"source": "a calculated one from the Alexandria database", "space_group": "R-3m", "cell": {"a": 4.336, "c": 28.125}, "sites": [["Pd", "3a", 0, 0, 0], ["Pt", "6c", 0, 0, 0.0983], ["Sn", "6c", 0, 0, 0.2005], ["Sn", "6c", 0, 0, 0.3807]]}}, "values": {"formation_energy_eV_per_atom": -0.503, "energy_above_hull_meV_per_atom": 7, "cohesive_energy_eV_per_atom": 4.57, "band_gap_eV": 0.0, "states_at_fermi_level_per_eV_per_atom": 0.3, "unenhanced_sommerfeld_coefficient_mJ_per_K2_per_mol_of_atoms": 0.72, "density_g_per_cm3": 10.86, "volume_Å3_per_atom": 21.23, "magnetic_order": "none", "formation_energy_with_spin_orbit_eV_per_atom": -0.483, "band_gap_with_spin_orbit_eV": 0.0, "states_at_fermi_level_with_spin_orbit_per_eV_per_atom": 0.31, "dimensions_of_bonding": 3, "is_polar": false, "nearest_neighbours_Å": {"Pt–Sn": 2.66, "Pd–Pt": 2.74, "Pd–Sn": 2.81}, "neighbours": {"Pd": "2 Pt at 2.74 Å and 6 Sn at 2.81 Å", "Pt": "7 Sn (3 at 2.66, 1 at 2.84 and 3 at 2.86 Å) and 1 Pd at 2.74 Å", "Sn1": "4 Pt (3 at 2.66 and 1 at 2.84 Å) and 6 Sn (3 at 3.10 and 3 at 3.45 Å)", "Sn2": "3 Pd at 2.81 Å, 3 Pt at 2.86 Å and 3 Sn at 3.45 Å"}, "lowest_mixture_of_other_formulas": [{"formula": "Pt2Sn3", "space_group": "P6_3/mmc", "share_of_atoms": 0.714, "formation_energy_eV_per_atom": -0.511, "structure_is_from": "the Materials Project"}, {"formula": "PdSn", "space_group": "Pnma", "share_of_atoms": 0.286, "formation_energy_eV_per_atom": -0.503, "structure_is_from": "the Materials Project"}], "energy_above_that_mixture_meV_per_atom": 7}, "notes_on_the_results": {"notes": ["The relaxed crystal is itself among the listed phases, one from Alexandria.", "No lower state came from starting with parallel spins."]}, "run_times": {"relaxation_and_ground_state": ["The learned potential PET-MAD, first guess at the structure, which DFT may not use (7 atoms): 9 s on 4 vCPUs (AMD EPYC).", "Our DFT code, r²SCAN single point, 5 runs (7 atoms): from 9 s (81 k-points, spin-polarised) to 23 s (722 k-points) on 4 vCPUs (AMD EPYC), summing to 71 s.", "Our DFT code, r²SCAN relaxation, 2 runs (7 atoms, 4 steps): 7 s (338 k-points) and 11 s (722 k-points) on 16 vCPUs (AMD EPYC).", "Our DFT code, r²SCAN single point with band energies (7 atoms, 392 k-points, bands at 156 k-points): 25 s on 4 vCPUs (AMD EPYC).", "Our DFT code, r²SCAN single point with density of states (7 atoms, 196 k-points, 1,568-point k-mesh for the density of states): 15 s on 4 vCPUs (AMD EPYC).", "Our DFT code, r²SCAN+SOC single point with density of states (7 atoms, 196 k-points, 1,568-point k-mesh for the density of states): 23 s on 16 vCPUs (AMD EPYC).", "Together these used 19 vCPU-minutes."]}}